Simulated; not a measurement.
{"formula": "LaFe2GeSi", "space_group": "I4mm", "property": "Bader charges", "method": {"name": "r²SCAN, with Bader's analysis of the density", "program": "our DFT code", "known_error": "In our tests on over 100 crystals, our DFT code's and VASP's mean charges of an element differed by 0.01 e in the median, and by about 0.3 e at most, in perchlorates, where our DFT code's match a calculation with all the electrons."}, "notes": ["A Bader charge is not an oxidation state: in a salt it's usually smaller, and in an alloy it also counts how the atoms share the space.", "Our own script averages the atoms' charges, and gives any maximum of the density on a bond between two like atoms of a non-metal or metalloid to those atoms.", "Electrons between the atoms, as in an electride, count as an atom's unless the density has a maximum there.", "The remaining notes are on the crystal's structure and ground state.", "r²SCAN puts the magnetic metals Cr, Fe and Co too low in energy beside many of their compounds, so one that has been made can seem unstable, most of all where that element is among its competing phases.", "r²SCAN can give a metal moments that are too large, or that the real one lacks, and can choose the wrong order."], "structure": {"cell": {"a": 4.055, "c": 10.778}, "sites": [["La", "2a", 0, 0, 0], ["Fe", "4b", 0, 0.5, 0.244], ["Ge", "2a", 0, 0, 0.3791], ["Si", "2a", 0, 0, 0.6214]], "relaxed_in": "r²SCAN", "starting_structure": "a guess, made by putting other elements into a known structure and scaling its cell"}, "values": {"mean_charges_e": {"La": 1.48, "Fe": 0.14, "Ge": -0.97, "Si": -0.79}, "mean_basin_volumes_Å3": {"La": 20.7, "Fe": 14.1, "Ge": 20.8, "Si": 19.0}}, "ground_state": {"method": "r²SCAN", "program": "our DFT code", "energy_above_hull_meV_per_atom": 72, "magnetic_order": "ferromagnetic"}, "run_times": {"this_property": ["Our DFT code, r²SCAN single point with Bader charges (5 atoms, 972 k-points, spin-polarised): 57 s on 4 vCPUs (AMD EPYC)."]}}